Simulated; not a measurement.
{"title": "Sb in place of N, by its depth in GaN(11-20)", "sort": "surface segregation", "process": "epitaxy on GaN from the vapour, or its doping, pretreatment or contamination", "equation": "Sb (deep) + N (shallow) → Sb (shallow) + N (deep)", "surface": "GaN(11-20): the unreconstructed a-plane. It is clean.", "series": [{"series": "surface segregation, as the dopant changes (its sublattice: anion sites; crystal: GaN; face: (11-20); cover: none)", "what_changes": "the dopant", "here": "Sb"}, {"series": "surface segregation, as the face changes (dopant: Sb; its sublattice: anion sites; crystal: GaN; cover: none)", "what_changes": "the face", "here": "(11-20)"}, {"series": "surface segregation, as the crystal changes (dopant: Sb; its sublattice: anion sites; face: (11-20); cover: none)", "what_changes": "the crystal", "here": "GaN"}], "method": {"slab": "The slab has 8 atomic layers, and was built at the bulk's r²SCAN+rVV10 lattice constants. Its lowest layer is held, as is the underside's ending of H. The top's reconstruction and cover were chosen, and weren't tested against others. The dopant was relaxed from the lattice's sites. No other form, such as an interstitial, was searched for. For this record DFT relaxed all but the 32 held atoms of the slab's 144 (Ga₆₄SbN₆₃H₁₆), in a periodic cell of 11.01 by 10.35 Å at 90° (1.14 nm²) that is 25 Å high.", "dft": "Plane-wave PAW DFT in our DFT code, with a cutoff of 510 eV (around which the plane waves fade out), a 2×2 mesh of k-points shifted from Γ by 0.5 and 0.5 of a step, Gaussian smearing of 0.02 eV and a dipole correction. Structures were converged on r²SCAN+rVV10's own forces, to 0.03 eV/Å unless a doubt says otherwise, by our optimiser, in which a learned potential only chooses the next point. Each energy is then a single point with a search for lower electronic states, magnetic ones included. The values in HSE06-D3(BJ), rev-vdW-DF2, RPBE and ωB97M-V are such single points on r²SCAN+rVV10's structures, and not those methods' own minima or saddles. RPBE has no dispersion term, so can put a state that dispersion binds, as it does a large adsorbed molecule, far too high.", "search": "Each slab was relaxed by DFT from the built lattice, with no search for rebuilt forms, so a lower form may exist."}, "known_errors": ["This sort of step missed our check against measurements. Against 6 measured segregation enthalpies on Si(001) and Ge(001), r²SCAN+rVV10 was off by 0.29 eV on average (53% of their mean size), and too low in 4. On the same structures the error was 0.30 eV (53%) in HSE06-D3(BJ), 0.26 eV (47%) in rev-vdW-DF2, 0.28 eV (51%) in RPBE. Of 9 differences over 0.3 eV between those cases, r²SCAN+rVV10 had the right sign in 8, and was off by 0.39 eV (72%) on average. The references are all one laboratory's, from growth that may not have reached equilibrium, and no compound was checked.", "On our structures, mostly of non-metals, VASP's single points repeated 133 of r²SCAN+rVV10's barriers to 0.008 eV on average (1% of their mean size), and 159 reaction energies to 0.012 eV (1%). A finer k-mesh moved such values by under 0.01 eV on average (under 1%), and by 0.17 eV at most.", "Segregation energies can depend more on the k-mesh than that average, where the dopant gives a carrier. A dopant can also give its carrier to the surface's own states, and its energy then needn't have levelled off by the deep reference's layer.", "Energies are electronic ones, extrapolated to no smearing, with no zero-point, thermal or entropy terms and no spin–orbit coupling. They hold for this slab and coverage, and the slab's size wasn't varied for this case."], "values": [{"quantity": "segregation energy to the top atomic layer", "definition": "The neutral slab's energy with the Sb atom there, less that with it in the fifth atomic layer, so it's negative where the shallower site is favoured. There is one Sb atom to 114 Å² of the face, so neither state is the dilute bulk's.", "eV": {"r²SCAN+rVV10": -6.03, "HSE06-D3(BJ)": -5.72, "rev-vdW-DF2": -5.89, "RPBE": -6.01, "ωB97M-V": -5.96}, "agreement": "The slab's 4 methods with dispersion agree on the sign, and span 0.31 eV, or 5% of r²SCAN+rVV10's value. RPBE, without dispersion, has the same sign as r²SCAN+rVV10."}, {"quantity": "segregation energy to the second atomic layer", "definition": "As for the value before, at this site.", "eV": {"r²SCAN+rVV10": -1.3, "HSE06-D3(BJ)": -1.14, "rev-vdW-DF2": -1.3, "RPBE": -1.31, "ωB97M-V": -1.14}, "agreement": "The slab's 4 methods with dispersion agree on the sign, and span 0.16 eV, or 12% of r²SCAN+rVV10's value. RPBE, without dispersion, has the same sign as r²SCAN+rVV10."}, {"quantity": "segregation energy to the third atomic layer", "definition": "As for the value before, at this site.", "eV": {"r²SCAN+rVV10": -0.49, "HSE06-D3(BJ)": -0.48, "rev-vdW-DF2": -0.48, "RPBE": -0.52, "ωB97M-V": -0.47}, "agreement": "The slab's 4 methods with dispersion agree on the sign, and span 0.02 eV, or 4% of r²SCAN+rVV10's value. RPBE, without dispersion, has the same sign as r²SCAN+rVV10."}, {"quantity": "segregation energy to the fourth atomic layer", "definition": "As for the value before, at this site.", "eV": {"r²SCAN+rVV10": -0.14, "HSE06-D3(BJ)": -0.13, "rev-vdW-DF2": -0.14, "RPBE": -0.12, "ωB97M-V": -0.12}, "agreement": "The slab's 4 methods with dispersion agree on the sign, and span 0.02 eV, or 14% of r²SCAN+rVV10's value. RPBE, without dispersion, has the same sign as r²SCAN+rVV10."}], "states": {"about": "All of these are r²SCAN+rVV10's, unless a key names another method. An atom's number is its place in the cell, and a bonded neighbour is any atom within about 1.3 times the sum of the covalent radii, which at a saddle can be a mere contact. A slab's gap and edges are those of the whole thin slab at its k-points, surface states and underside included, so they aren't the material's own. Those points omit Γ, so they can overstate even the slab's gap, and serve only to compare states. The dipole is the whole cell's, and is positive where its positive end is on top.", "each": [{"state": "Sb in the top atomic layer", "formula": "Ga₆₄SbN₆₃H₁₆", "forms_relaxed_by_dft": 1, "bonded_neighbours_Å": {"Sb7": "Ga5 2.52, Ga10 2.57, Ga25 2.76"}, "bader_charges_e": {"Sb7": -0.34}, "gap_eV": {"r²SCAN+rVV10": 2.78, "HSE06-D3(BJ)": 3.43}, "band_edges_from_the_vacuum_eV": {"r²SCAN+rVV10": {"highest_filled": -5.93, "lowest_empty": -3.15}, "HSE06-D3(BJ)": {"highest_filled": -6.19, "lowest_empty": -2.76}}, "dipole_e_Å": 0.03, "positions_Å": "Ga5 4.68 2.49 18.39; Sb7 4.18 4.67 19.56; Ga10 6.38 5.33 18.38; Ga25 3.62 5.22 16.91"}, {"state": "Sb in the second atomic layer", "formula": "Ga₆₄SbN₆₃H₁₆", "forms_relaxed_by_dft": 1, "bonded_neighbours_Å": {"Sb24": "Ga26 2.41, Ga22 2.42, Ga10 2.42, Ga42 2.53, Ga30 3.19, Ga5 3.26"}, "bader_charges_e": {"Sb24": -0.62}, "gap_eV": {"r²SCAN+rVV10": 2.14, "HSE06-D3(BJ)": 2.79}, "band_edges_from_the_vacuum_eV": {"r²SCAN+rVV10": {"highest_filled": -5.32, "lowest_empty": -3.18}, "HSE06-D3(BJ)": {"highest_filled": -5.56, "lowest_empty": -2.78}}, "dipole_e_Å": 0.1, "positions_Å": "Ga5 4.76 2.74 18.29; Ga10 5.74 5.61 18.89; Ga22 7.34 2.17 16.96; Sb24 7.33 4.55 17.41; Ga26 9.57 5.32 16.95; Ga30 7.31 7.71 16.99; Ga42 6.36 5.27 15.19"}, {"state": "Sb in the third atomic layer", "formula": "Ga₆₄SbN₆₃H₁₆", "forms_relaxed_by_dft": 1, "bonded_neighbours_Å": {"Sb39": "Ga57 2.38, Ga42 2.40, Ga37 2.40, Ga25 2.44, Ga45 3.16"}, "bader_charges_e": {"Sb39": -0.75}, "gap_eV": {"r²SCAN+rVV10": 2.11, "HSE06-D3(BJ)": 2.78}, "band_edges_from_the_vacuum_eV": {"r²SCAN+rVV10": {"highest_filled": -5.36, "lowest_empty": -3.25}, "HSE06-D3(BJ)": {"highest_filled": -5.62, "lowest_empty": -2.84}}, "dipole_e_Å": -0.01, "positions_Å": "Ga25 3.46 5.33 17.47; Ga37 4.60 2.16 15.28; Sb39 4.49 4.56 15.41; Ga42 6.76 5.33 15.25; Ga45 4.59 7.71 15.30; Ga57 3.50 5.32 13.38"}, {"state": "Sb in the fourth atomic layer", "formula": "Ga₆₄SbN₆₃H₁₆", "forms_relaxed_by_dft": 1, "bonded_neighbours_Å": {"Sb56": "Ga42 2.38, Ga58 2.38, Ga74 2.38, Ga54 2.39, Ga62 3.21"}, "bader_charges_e": {"Sb56": -0.69}, "gap_eV": {"r²SCAN+rVV10": 2.31, "HSE06-D3(BJ)": 2.97}, "band_edges_from_the_vacuum_eV": {"r²SCAN+rVV10": {"highest_filled": -5.44, "lowest_empty": -3.13}, "HSE06-D3(BJ)": {"highest_filled": -5.67, "lowest_empty": -2.7}}, "dipole_e_Å": 0.04, "positions_Å": "Ga42 6.22 5.35 15.66; Ga54 7.34 2.12 13.71; Sb56 7.33 4.51 13.73; Ga58 9.56 5.33 13.71; Ga62 7.34 7.71 13.71; Ga74 6.24 5.33 11.78"}, {"state": "Sb in the fifth atomic layer", "formula": "Ga₆₄SbN₆₃H₁₆", "forms_relaxed_by_dft": 1, "bonded_neighbours_Å": {"Sb71": "Ga89 2.37, Ga57 2.37, Ga74 2.38, Ga69 2.38, Ga77 3.21"}, "bader_charges_e": {"Sb71": -0.71}, "gap_eV": {"r²SCAN+rVV10": 2.28, "HSE06-D3(BJ)": 2.96}, "band_edges_from_the_vacuum_eV": {"r²SCAN+rVV10": {"highest_filled": -5.47, "lowest_empty": -3.19}, "HSE06-D3(BJ)": {"highest_filled": -5.72, "lowest_empty": -2.76}}, "dipole_e_Å": 0.03, "positions_Å": "Ga57 3.49 5.34 14.10; Ga69 4.60 2.12 12.10; Sb71 4.58 4.50 12.16; Ga74 6.80 5.33 12.10; Ga77 4.60 7.72 12.11; Ga89 3.49 5.33 10.23"}]}, "run_times": ["r²SCAN+rVV10 relaxation in our DFT code, with the learned potential PET-MAD choosing the steps, 5 runs (144 atoms): 164 to 242 s each on 16 vCPUs (AMD EPYC, Intel Xeon).", "r²SCAN+rVV10 single point in our DFT code, with a search for lower electronic states, 5 runs (144 atoms): 127 to 232 s each on 16 vCPUs (AMD EPYC, Intel Xeon).", "rev-vdW-DF2 single point in our DFT code, with a search for lower electronic states, 5 runs (144 atoms): 110 to 156 s each on 16 vCPUs (AMD EPYC, AMD EPYC 9755, Intel Xeon, Intel Xeon 6975P-C).", "RPBE single point in our DFT code, with a search for lower electronic states, 5 runs (144 atoms): 76 to 209 s each on 16 vCPUs (AMD EPYC, AMD EPYC 9755, Intel Xeon).", "HSE06-D3(BJ) single point in our DFT code, with a search for lower electronic states, 5 runs (144 atoms): 845 to 1,383 s each on 16 vCPUs (AMD EPYC, Intel Xeon).", "a run of our DFT code that needed more memory, 3 runs (144 atoms): 2,286 to 2,807 s each on 16 vCPUs (AMD EPYC, AMD EPYC 9755, Intel Xeon).", "ωB97M-V single point in our DFT code, with a search for lower electronic states, 3 runs (144 atoms): 63 to 68 s each on one H100.", "ωB97M-V single point in our DFT code, with a search for lower electronic states, 2 runs (144 atoms): 4,814 to 4,865 s each on 16 vCPUs (AMD EPYC 9755)."]}